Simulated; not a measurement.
{"formula": "Sr3Cu2RuO9", "space_group": "P-3m1", "property": "dielectric response", "method": {"name": "PBEsol+U (U = 7 eV on Cu and 3.5 eV on Ru) perturbation theory, at 0 K", "program": "dft", "known_error": "In our tests of PBEsol on magnetic insulators, nearly all with a U, the electronic permittivity was typically 17% above the measured one (17 crystals, whose mean errors ran from 5 to 40%), and the static one typically 15% off, mostly too high, and at worst by about 43% (19, many measured at room temperature), but no tested crystal had a moment on a 4d or 5d metal."}, "notes": ["HSE06, or a U, can also open a gap in a crystal that is really a metal, and an insulator's response then doesn't apply to it.", "The remaining notes are on the crystal's structure and ground state.", "Without a U, r²SCAN can turn an insulating oxide or halide with moments into a metal.", "r²SCAN can give a metal moments that are too large, or that the real one lacks, and can choose the wrong order."], "caution": "Some of these results are doubtful; see the notes after them.", "structure": {"cell": {"a": 5.47, "c": 6.757}, "sites": [["Sr", "1a", 0, 0, 0], ["Sr", "2d", "1/3", "2/3", 0.3213], ["Cu", "2d", "1/3", "2/3", 0.8422], ["Ru", "1b", 0, 0, 0.5], ["O", "3e", 0.5, 0, 0], ["O", "6i", 0.1648, 0.8352, 0.6622]], "relaxed_in": "r²SCAN", "starting_structure": "a calculated one from the Alexandria database"}, "values": {"static_permittivity": null, "electronic_permittivity": null, "ionic_permittivity": null, "refractive_index": null, "principal_refractive_indices": null, "birefringence": null, "reflectance_below_the_gap": null, "electronic_polarisability_Å3_per_formula_unit": null, "static_permittivity_tensor": null, "electronic_permittivity_tensor": null, "born_charges_e": null, "infrared_active_frequencies_cm-1": null, "permittivity_that_each_adds": null, "other_optical_frequencies_cm-1": null, "highest_polar_longitudinal_frequency_cm-1": null}, "ground_state": {"method": "r²SCAN", "program": "dft", "energy_above_hull_meV_per_atom": 54, "magnetic_order": "antiferromagnetic", "kind_of_order_is_decided_in_this_method": false}, "notes_on_the_results": {"notes": ["No permittivity is given. In r²SCAN the gap is under 0.3 eV, so the crystal was relaxed again in PBEsol+U, with a U of 7 eV on Cu and 3.5 eV on Ru. These results are for that crystal, and the structure that is given is the one from which it began. The new cell is 0.3% larger. In PBEsol+U the crystal has no gap, so it screens a steady field completely.", "The crystal has no gap in r²SCAN, and a separate run found one of 0.75 eV in HSE06.", "The remaining notes are on the crystal's structure and ground state.", "The magnetic order is undecided, since the lowest states are too close to rank with confidence.", "The ground state leaves out spin–orbit coupling, which is strong on Ru, and can change or remove the moments, and with them the order and any gap."]}, "run_times": {"this_property": ["PBEsol+U single point, 7 runs (30 atoms, 36 k-points, spin-polarised): 18 to 56 s each on 4 vCPUs (Intel Xeon), summing to 4.7 min.", "PBEsol+U single point (30 atoms, 243 k-points, spin-polarised): 16 s on 16 vCPUs (Intel Xeon).", "PBEsol+U search for the lowest filling of the orbitals (30 atoms, 9 k-points, spin-polarised, light settings): 16 min on 4 vCPUs (Intel Xeon).", "PBEsol+U relaxation (30 atoms, 144 k-points, spin-polarised, 5 steps): 29 s on 16 vCPUs (Intel Xeon).", "PBEsol+U single point with band energies (30 atoms, 243 k-points, bands at 69 k-points, spin-polarised): 64 s on 16 vCPUs (Intel Xeon).", "Together these used 1.8 vCPU-hours."]}}